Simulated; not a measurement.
{"formula": "NiHfTe2", "space_group": "Cmce", "property": "Bader charges", "method": {"name": "r²SCAN+rVV10, with Bader's analysis of the density", "program": "our DFT code", "known_error": "In our tests on over 100 crystals, our DFT code's and VASP's mean charges of an element differed by 0.01 e in the median, and by about 0.3 e at most, in perchlorates, where our DFT code's match a calculation with all the electrons."}, "notes": ["Sites are numbered by element in the order of the structure's list, and are given only where an element's atoms differ by 0.05 e or more.", "A Bader charge is not an oxidation state: in a salt it's usually smaller, and in an alloy it also counts how the atoms share the space.", "Our own script averages the atoms' charges, and gives any maximum of the density on a bond between two like atoms of a non-metal or metalloid to those atoms.", "Electrons between the atoms, as in an electride, count as an atom's unless the density has a maximum there.", "The values leave out spin–orbit coupling."], "structure": {"cell": {"a": 7.971, "b": 14.758, "c": 6.625}, "sites": [["Ni", "8f", 0, 0.059, 0.1439], ["Hf", "8d", 0.2894, 0, 0], ["Te", "8e", 0.25, 0.1586, 0.25], ["Te", "8f", 0, 0.1089, 0.7613]], "relaxed_in": "r²SCAN+rVV10", "starting_structure": "a calculated one from the Open Quantum Materials Database"}, "values": {"mean_charges_e": {"Ni": -0.36, "Hf": 1.62, "Te": -0.63}, "charges_of_unlike_sites_e": {"Te1": -0.59, "Te2": -0.67}, "mean_basin_volumes_Å3": {"Ni": 13.4, "Hf": 14.2, "Te": 34.9}}, "ground_state": {"method": "r²SCAN+rVV10", "program": "our DFT code", "energy_above_hull_meV_per_atom": 77, "magnetic_order": "none"}, "notes_on_the_results": {"notes": ["The remaining notes are on the crystal's structure and ground state.", "The crystal lies 77 meV per atom above another structure of this formula, one from our own calculations in space group P3m1."]}, "run_times": {"this_property": ["Our DFT code, r²SCAN+rVV10 single point with Bader charges (16 atoms, 240 k-points): 45 s on 16 vCPUs (Intel Xeon)."]}}